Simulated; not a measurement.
{"formula": "SrAg2Sb2", "space_group": "P4/nmm", "property": "Mössbauer parameters", "of": {"nucleus": "121Sb"}, "method": {"name": "r²SCAN+rVV10", "program": "dft", "known_error": "In our tests its isomer shifts missed 16 measured ones by 0.5 mm/s on average, and its quadrupole couplings missed 83 measured ones of various elements, three of them Sb's, by 10% in the median."}, "notes": ["The parameters are for atoms at rest. Velocities are for the γ ray of 37.13 keV. The coupling is eQVzz, for the ground level's tabulated quadrupole moment Q of −543 mb (Stone, IAEA, INDC(NDS)-0833, 2021). A site's number counts its element's sites in the structure's order.", "The isomer shift is against InSb, from the density at the nucleus by a straight line that is fitted to the measured shifts of 16 sites. In our tests that line put InSb itself at +0.47 mm/s, and not at zero. How well it ranks similar crystals hasn't been tested.", "Spin–orbit coupling is left out, which can move the gradients at and beside Sb. In our tests it moved some heavy elements' by next to nothing, and Bi's in Bi₂Se₃ by over half."], "caution": "Some of these results are doubtful; see the notes after them.", "structure": {"origin_choice": 2, "cell": {"a": 4.648, "c": 11.905}, "sites": [["Sr", "2c", 0.25, 0.25, 0.2374], ["Ag", "2a", 0.75, 0.25, 0], ["Ag", "2c", 0.25, 0.25, 0.6398], ["Sb", "2b", 0.75, 0.25, 0.5], ["Sb", "2c", 0.25, 0.25, 0.8639]], "relaxed_in": "r²SCAN+rVV10", "starting_structure": "a calculated one from the Alexandria database"}, "values": {"sites": {"Sb1": {"isomer_shift_mm_per_s": -2.09, "quadrupole_coupling_mm_per_s": 10.85, "Vzz_1e21_V_per_m2": -24.7, "asymmetry": 0, "Vzz_axis": "along c"}, "Sb2": {"isomer_shift_mm_per_s": 1.46, "quadrupole_coupling_mm_per_s": -1.64, "Vzz_1e21_V_per_m2": 3.74, "asymmetry": 0, "Vzz_axis": "along c (towards a neighbouring Ag)"}}, "mean_isomer_shift_mm_per_s": -0.31}, "ground_state": {"method": "r²SCAN+rVV10", "program": "dft", "energy_above_hull_meV_per_atom": 33, "magnetic_order": "none"}, "notes_on_the_results": {"notes": ["At Sb2, a coarser mesh of k-points changes the quadrupole coupling by 0.10 mm/s.", "By Löwdin's projections, Sb1's valence shell holds 1.76 s and 3.58 p electrons, of which the p orbital along the axis of Vzz holds 1.40 electrons, and the two across it 1.09 each on average; Sb2's valence shell holds 1.57 s and 4.08 p electrons, of which the p orbital along the axis of Vzz holds 1.34 electrons, and the two across it 1.37 each on average. These counts move charge from anions to cations, so they compare only between sites with like neighbours, and to about 0.03 electron. In our tests such counts followed large changes of a gradient, but not always those of about 10%. In a few test crystals an s electron was worth about −19 mm/s of shift, and a p electron +1."]}, "run_times": {"this_property": ["r²SCAN+rVV10 single point with electric field gradients, 2 runs (10 atoms): 13 s (726 k-points) and 20 s (1,568 k-points) on 16 vCPUs (AMD EPYC).", "r²SCAN+rVV10 single point (10 atoms, 384 k-points): 36 s on 4 vCPUs (AMD EPYC).", "Together these used 11 vCPU-minutes."]}}